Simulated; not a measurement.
{"formula": "WNi14Zn", "space_group": "P4/mmm", "property": "Bader charges", "method": {"name": "r²SCAN, with Bader's analysis of the density", "program": "our DFT code", "known_error": "In our tests on over 100 crystals, our DFT code's and VASP's mean charges of an element differed by 0.01 e in the median, and by about 0.3 e at most, in perchlorates, where our DFT code's match a calculation with all the electrons."}, "notes": ["Sites are numbered by element in the order of the structure's list, and are given only where an element's atoms differ by 0.05 e or more.", "A Bader charge is not an oxidation state: in a salt it's usually smaller, and in an alloy it also counts how the atoms share the space.", "Our own script averages the atoms' charges, and gives any maximum of the density on a bond between two like atoms of a non-metal or metalloid to those atoms.", "Electrons between the atoms, as in an electride, count as an atom's unless the density has a maximum there.", "The values leave out spin–orbit coupling.", "The remaining notes are on the crystal's structure and ground state.", "r²SCAN can give a metal moments that are too large, or that the real one lacks, and can choose the wrong order."], "values": {"mean_charges_e": {"W": 0.78, "Ni": -0.08, "Zn": 0.39}, "charges_of_unlike_sites_e": {"Ni1": 0.1, "Ni2": -0.05, "Ni3": -0.01, "Ni4": -0.19, "Ni5": -0.1}, "mean_basin_volumes_Å3": {"W": 13.3, "Ni": 10.8, "Zn": 10.2}}, "structure": {"cell": {"a": 4.989, "c": 7.021}, "sites": [["W", "1a", 0, 0, 0], ["Ni", "1b", 0, 0, 0.5], ["Ni", "1d", 0.5, 0.5, 0.5], ["Ni", "2e", 0, 0.5, 0.5], ["Ni", "2f", 0, 0.5, 0], ["Ni", "8r", 0.2498, 0.2498, 0.2551], ["Zn", "1c", 0.5, 0.5, 0]], "relaxed_in": "r²SCAN", "starting_structure": "a calculated one from the Alexandria database"}, "ground_state": {"method": "r²SCAN", "program": "our DFT code", "energy_above_hull_meV_per_atom": 41, "magnetic_order": "ferromagnetic"}, "run_times": {"this_property": ["Our DFT code, r²SCAN single point with Bader charges (16 atoms, 1,176 k-points, spin-polarised): 2.1 min on 16 vCPUs (Intel Xeon)."]}}